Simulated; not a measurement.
{"material": "amorphous Si₅₃Al₄₇ oxynitride with 37% N", "nominal_atomic_percent": {"Al": 18.88, "N": 22.14, "O": 37.69, "Si": 21.29}, "how_its_cells_were_made": "The learned potential PET-MAD-S 1.6 cooled 6 melts of about 100 atoms (starting temperature 3700 to 4300 K) at 81 to 95 K/ps, with its pressure corrected to DFT's, to 45% of their starting temperature, and then to 300 K in a few ps. VASP, in r²SCAN+rVV10 without spin, then relaxed each glass's atoms and volume at 0 K. Springs kept the hot anions from pairing. So fast a quench leaves more disorder than a real glass has, and the composition may really crystallise or unmix.", "cell": "Number 6 of 6. One cell's values scatter about the glass's.", "atoms_in_the_cell": {"Al": 19, "N": 23, "O": 38, "Si": 22}, "structure": {"method": "A learned potential's quench, last relaxed in r²SCAN+rVV10 by our DFT code.", "cubic_cell_side_angstrom": 10.551, "positions_angstrom": {"Al": [[0.58, 4.49, 2.38], [6.67, 8.71, 6.35], [3.12, 3.94, 0.9], [4.21, 0.72, 4.9], [10.16, 10.48, 0.2], [4.82, 0.01, 8.12], [6.21, 2.31, 1.08], [2.58, 9.4, 9.93], [6.34, 4.31, 8.91], [3.12, 1.27, 2.04], [9.35, 8.75, 6.36], [10.2, 7.95, 9.69], [0.29, 5.1, 9.68], [5.32, 10.37, 0.67], [9.09, 3.67, 7.24], [8.47, 4.76, 0.35], [0.16, 2.12, 8.42], [0.39, 2.37, 0.9], [5.46, 7.32, 9.9]], "N": [[10.28, 4.2, 0.75], [0.56, 3.11, 3.57], [5.75, 8.41, 4.7], [2.53, 9.11, 8.08], [3.01, 7.97, 0.55], [7.32, 5.14, 1.76], [6.16, 3.01, 5.63], [2.65, 4.86, 9.95], [6.96, 0.65, 0.56], [9.14, 6.19, 9.51], [3.97, 6.98, 8.88], [2.38, 10.09, 2.12], [4.01, 1.23, 6.76], [4.84, 3.48, 8.27], [2.12, 2.54, 1.28], [5.29, 8.96, 7.52], [3.44, 7.36, 6.12], [7.98, 10.02, 6.29], [7.55, 4.74, 7.38], [2.16, 2.57, 8.51], [9.08, 1.91, 7.51], [5.92, 0.64, 4.23], [3.34, 7.54, 3.36]], "O": [[1.1, 0.57, 7.52], [4.81, 5.23, 3.02], [5.0, 9.35, 2.2], [7.9, 7.52, 7.24], [1.08, 6.76, 9.73], [4.68, 1.33, 1.35], [10.49, 0.72, 1.75], [7.29, 3.58, 10.19], [7.33, 5.35, 4.55], [8.93, 7.89, 4.9], [3.41, 9.76, 4.87], [8.13, 10.33, 8.86], [10.37, 1.5, 10.02], [0.89, 0.56, 4.16], [4.95, 3.86, 0.87], [5.21, 5.46, 6.14], [6.53, 6.12, 9.14], [4.13, 10.4, 9.8], [6.54, 2.77, 2.73], [7.71, 9.48, 3.04], [10.25, 8.71, 8.06], [0.53, 9.09, 5.88], [2.79, 4.92, 7.25], [6.3, 1.19, 7.76], [2.27, 5.21, 2.17], [8.45, 2.38, 4.3], [0.83, 9.39, 10.24], [3.17, 1.78, 3.82], [1.75, 2.39, 5.87], [9.77, 4.18, 5.76], [2.92, 5.18, 4.7], [8.64, 7.1, 2.57], [10.38, 3.94, 8.45], [9.51, 4.85, 3.32], [6.3, 8.84, 10.34], [5.14, 6.45, 0.81], [10.39, 8.99, 2.9], [8.99, 9.11, 0.21]], "Si": [[5.34, 2.38, 7.04], [8.93, 8.45, 3.42], [3.83, 8.09, 7.62], [1.06, 9.43, 7.33], [1.58, 2.02, 4.32], [3.59, 5.69, 6.1], [2.76, 6.63, 10.0], [2.36, 1.64, 7.17], [7.58, 9.9, 10.29], [8.01, 0.64, 7.47], [6.8, 2.13, 4.17], [9.65, 3.48, 4.36], [6.18, 9.62, 3.58], [8.09, 5.69, 3.14], [3.34, 8.64, 2.06], [3.34, 5.85, 3.29], [0.8, 10.27, 2.8], [4.03, 8.27, 4.81], [6.59, 4.7, 5.85], [7.94, 6.27, 8.26], [3.14, 3.96, 8.52], [5.66, 5.18, 1.63]]}}, "density": {"method": "The volume that VASP's r²SCAN+rVV10 gave after the learned potential's quench.", "known_error": "It was 4% from the measured density (root mean square) in 45 oxide glasses and dense films.", "g_per_cm3": 2.91}, "thermal_conductivity": {"method": "Calculated by the harmonic theory of Allen and Feldman, in r²SCAN+rVV10 without spin, by our plane-wave PAW DFT code. That relaxed the cell's atoms again at its volume, to 0.003 eV/Å, and found its force constants by perturbation theory, at 500 eV and Γ. They were interpolated to 4×4×4 wavevectors, with the long-ranged forces of the Born charges. A mode's diffusivity sums its couplings to the others by the heat flux, and we gave that sum's delta function a Gaussian's standard deviation of 1.6 meV, which is four spacings of the lower half of the modes. The modes have Bose–Einstein statistics, and the structure is frozen at every temperature. Anharmonicity, the long free paths of sound waves, any electrons' heat and a film's interfaces are left out.", "known_error": "It usually reads low, and it failed its check on films. For about 55 bulk oxide glasses at room temperature, it gave a median 0.8 of the measured value, and 0.65 to 1.1 for eight in ten. About a quarter of those were measured as diffusivities, which we multiplied by our own heat capacities. For 19 oxide and nitride films the median was 0.8 too, but that range was 0.5 to 1.6, and it predicted the changes between one laboratory's films no better than assuming none. In–Zn and In–Ga–Zn oxides read 0.45 to 0.75, and no oxide of Hf or Zr could be checked. Other temperatures are nearly unchecked, and the cold values can be much lower still, as Si₃N₄'s was at 100 K.", "cautions": ["Some of these results are doubtful; see the notes after them."], "at_300_k_w_per_m_k": 1.27, "along_x_y_and_z_at_300_k_w_per_m_k": [1.36, 1.29, 1.16], "by_temperature_w_per_m_k": {"100 K": 0.5, "150 K": 0.784, "200 K": 0.997, "250 K": 1.15, "300 K": 1.27, "400 K": 1.42, "500 K": 1.51, "600 K": 1.57}, "notes_on_the_results": {"cautions": ["In this cell, halving or doubling the Gaussian changes the value at 100 K by 10%."]}}, "dielectric_response": {"method": "Perturbation theory in r²SCAN+rVV10 by our DFT code, on a shifted 2×2×2 mesh, with the ions' part from the harmonic modes at Γ. One soft mode can dominate that part in a cell.", "known_error": "These weren't themselves checked against measurements. In 356 oxide cells both constants were a median 2% above those of a method in VASP, whose static constant erred by about 25% against measured oxides. That one was 1.6 to 1.8 times too high for five of nine films with much La or Zr, and only 0.4 to 0.6 of the four highest measured constants, those of Nb₂O₅, SrTa₂O₆, LaLuO₃ and a bismuth borate.", "electronic_dielectric_constant": 3.15, "static_dielectric_constant": 7.83, "mean_born_charges_e": {"Al": 2.74, "N": -2.23, "O": -1.89, "Si": 3.23}}, "run_times": ["r²SCAN+rVV10 relaxation, perturbation theory with a field and Allen–Feldman sums in our DFT code (102 atoms): 372 s on 16 vCPUs (AMD EPYC)."]}